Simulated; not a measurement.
{"formula": "LaRh6Ge3Si", "space_group": "P-6m2", "property": "Bader charges", "method": {"name": "r²SCAN, with Bader's analysis of the density", "program": "our DFT code", "known_error": "In our tests on over 100 crystals, our DFT code's and VASP's mean charges of an element differed by 0.01 e in the median, and by about 0.3 e at most, in perchlorates, where our DFT code's match a calculation with all the electrons."}, "notes": ["Sites are numbered by element in the order of the structure's list, and are given only where an element's atoms differ by 0.05 e or more.", "A Bader charge is not an oxidation state: in a salt it's usually smaller, and in an alloy it also counts how the atoms share the space.", "Our own script averages the atoms' charges, and gives any maximum of the density on a bond between two like atoms of a non-metal or metalloid to those atoms.", "Electrons between the atoms, as in an electride, count as an atom's unless the density has a maximum there."], "structure": {"cell": {"a": 7.134, "c": 3.858}, "sites": [["La", "1a", 0, 0, 0], ["Rh", "3j", 0.5301, 0.4699, 0], ["Rh", "3k", 0.2041, 0.7959, 0.5], ["Ge", "3k", 0.7999, 0.2001, 0.5], ["Si", "1c", "1/3", "2/3", 0]], "relaxed_in": "r²SCAN", "starting_structure": "a calculated one from the Open Quantum Materials Database"}, "values": {"mean_charges_e": {"La": 1.57, "Rh": -0.5, "Ge": 0.18, "Si": 0.89}, "charges_of_unlike_sites_e": {"Rh1": -0.46, "Rh2": -0.54}, "mean_basin_volumes_Å3": {"La": 19.6, "Rh": 16.5, "Ge": 13.9, "Si": 9.5}}, "ground_state": {"method": "r²SCAN", "program": "our DFT code", "energy_above_hull_meV_per_atom": 0, "magnetic_order": "none"}, "run_times": {"this_property": ["Our DFT code, r²SCAN single point with Bader charges (11 atoms, 637 k-points): 51 s on 4 vCPUs (AMD EPYC)."]}}